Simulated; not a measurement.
{"formula": "Cu2GaAlSe4", "space_group": "I-4", "property": "shifts of the vibrations at Γ with pressure", "method": {"name": "harmonic modes at Γ, from force constants by perturbation theory in r²SCAN, in cells with 2% less and more volume, with the shape and atoms relaxed", "program": "The DFT code, with our own scripts for the modes and their slopes", "known_error": "In our tests on 14 insulators without moments, half of 62 measured slopes, all under 10 cm⁻¹ per GPa, were met within 0.4, and nine in ten within 1.1."}, "notes": ["A Grüneisen parameter is −d ln ν/d ln V, and a slope is that times the frequency over the bulk modulus, both at zero pressure and 0 K.", "In our tests, two codes' Grüneisen parameters differed by up to 0.15 for lines above 170 cm⁻¹, and mostly by up to 0.4 for those from 90 to 150, and none under 90 was compared. For a line near 90 cm⁻¹ that pressure softens fast, they were −5.9 and −4.4.", "Polar modes are taken at their transverse frequencies.", "The remaining notes are on the crystal's structure and ground state.", "r²SCAN puts Cu's and Ag's filled d levels too high, so such a compound's gap is typically 0.6 to 1.1 eV too narrow, and can close."], "structure": {"cell": {"a": 5.603, "c": 11.068}, "sites": [["Cu", "2a", 0, 0, 0], ["Cu", "2c", 0, 0.5, 0.25], ["Ga", "2b", 0, 0, 0.5], ["Al", "2d", 0, 0.5, 0.75], ["Se", "8g", 0.2483, 0.2494, 0.8741]], "relaxed_in": "r²SCAN", "starting_structure": "a calculated one from the Materials Project"}, "values": {"highest_mode_slope_cm-1_per_GPa": 6.4, "highest_mode_gruneisen_parameter": 1.3, "least_gruneisen_parameter_of_modes_from_50_cm-1": -0.9, "modes": [{"frequency_cm-1": 65, "symmetry": "E", "allowed_in": "Raman and infrared", "gruneisen_parameter": -0.9, "slope_cm-1_per_GPa": -0.9, "kinetic_energy_and_motion": "Cu 57%, Se 38%"}, {"frequency_cm-1": 85, "symmetry": "B", "allowed_in": "Raman and infrared", "gruneisen_parameter": 0.2, "slope_cm-1_per_GPa": 0.3, "kinetic_energy_and_motion": "Cu 43%, Se 30%, Ga 25%"}, {"frequency_cm-1": 96, "symmetry": "B", "allowed_in": "Raman and infrared", "gruneisen_parameter": 0.6, "slope_cm-1_per_GPa": 0.8, "kinetic_energy_and_motion": "Cu 62%, Se 30%"}, {"frequency_cm-1": 104, "symmetry": "E", "allowed_in": "Raman and infrared", "gruneisen_parameter": -0.1, "slope_cm-1_per_GPa": -0.1, "kinetic_energy_and_motion": "Se 46%, Cu 23%, Ga 22%"}, {"frequency_cm-1": 157, "symmetry": "E", "allowed_in": "Raman and infrared", "gruneisen_parameter": 2.3, "slope_cm-1_per_GPa": 5.1, "kinetic_energy_and_motion": "Cu 60%, Se 29%; stretches Cu–Se"}, {"frequency_cm-1": 179, "symmetry": "B", "allowed_in": "Raman and infrared", "gruneisen_parameter": 1.92, "slope_cm-1_per_GPa": 4.8, "kinetic_energy_and_motion": "Se 45%, Cu 38%; stretches Cu–Se"}, {"frequency_cm-1": 179, "symmetry": "A", "allowed_in": "Raman", "gruneisen_parameter": 1.66, "slope_cm-1_per_GPa": 4.2, "kinetic_energy_and_motion": "Se 100%; stretches Cu–Se"}, {"frequency_cm-1": 184, "symmetry": "A", "allowed_in": "Raman", "gruneisen_parameter": 1.54, "slope_cm-1_per_GPa": 4.0, "kinetic_energy_and_motion": "Se 100%"}, {"frequency_cm-1": 190, "symmetry": "E", "allowed_in": "Raman and infrared", "gruneisen_parameter": 2.58, "slope_cm-1_per_GPa": 6.9, "kinetic_energy_and_motion": "Se 63%, Cu 36%; stretches Cu–Se"}, {"frequency_cm-1": 192, "symmetry": "B", "allowed_in": "Raman and infrared", "gruneisen_parameter": 2.19, "slope_cm-1_per_GPa": 5.9, "kinetic_energy_and_motion": "Se 65%, Cu 33%; stretches Cu–Se"}, {"frequency_cm-1": 207, "symmetry": "A", "allowed_in": "Raman", "gruneisen_parameter": 1.25, "slope_cm-1_per_GPa": 3.6, "kinetic_energy_and_motion": "Se 100%"}, {"frequency_cm-1": 239, "symmetry": "E", "allowed_in": "Raman and infrared", "gruneisen_parameter": 1.57, "slope_cm-1_per_GPa": 5.3, "kinetic_energy_and_motion": "Ga 52%, Se 48%"}, {"frequency_cm-1": 244, "symmetry": "B", "allowed_in": "Raman and infrared", "gruneisen_parameter": 1.57, "slope_cm-1_per_GPa": 5.4, "kinetic_energy_and_motion": "Se 53%, Ga 47%"}, {"frequency_cm-1": 348, "symmetry": "B", "allowed_in": "Raman and infrared", "gruneisen_parameter": 1.29, "slope_cm-1_per_GPa": 6.3, "kinetic_energy_and_motion": "Al 81%, Se 18%; stretches Al–Se"}, {"frequency_cm-1": 348, "symmetry": "E", "allowed_in": "Raman and infrared", "gruneisen_parameter": 1.3, "slope_cm-1_per_GPa": 6.4, "kinetic_energy_and_motion": "Al 81%, Se 18%; stretches Al–Se"}], "bulk_modulus_GPa": 71, "percent_change_of_axes_for_1_percent_of_volume": {"a": 0.34, "c": 0.31}}, "ground_state": {"method": "r²SCAN", "program": "dft", "energy_above_hull_meV_per_atom": 1, "magnetic_order": "none"}, "notes_on_the_results": {"notes": ["A separate calculation of its harmonic spectrum, by frozen waves, found no imaginary mode at its own wavevectors."]}, "run_times": {"this_property": ["r²SCAN relaxation in a fixed cell, 3 runs (8 atoms, 245 k-points): from 24 s to 2.2 min (both of those: 2 steps) on 4 vCPUs, summing to 3.2 min.", "r²SCAN relaxation in a fixed cell, 2 runs (8 atoms, 245 k-points, 1 step): 9 s each on 16 vCPUs (AMD EPYC).", "r²SCAN DFPT Γ-point phonons with their ground state, 3 runs (8 atoms, 128 k-points): 16 to 23 s each on 16 vCPUs (AMD EPYC), summing to 62 s.", "Together these used 34 vCPU-minutes."]}}